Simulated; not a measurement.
{"series": "decomposition of an adsorbed fragment, as the crystal changes (reaction: SbH₂* → SbH* + H*; face: (001)-2×1; cover of the other sites: none; other atom's group: H; strain: that of growth on Si; at the two atoms of one dimer (Si–SbH₂ and Si–H))", "what_changes": "the crystal", "about": "These values are gathered from the members' own records, and the series may have further members that aren't given here. A pair of members is compared in the methods that have both. The methods disagree on it if two put it in opposite orders, each by more than any stated margin, and it's otherwise too close to tell if one is within that margin. Signs are counted likewise. A percentage is null where the mean size is within the margin. Agreement between methods doesn't show that they're right.", "quantities": [{"quantity": "the barrier from the lowest earlier minimum on the surface to the saddle, in eV", "methods_and_checks": ["Plane-wave PAW DFT on slabs in the DFT code, with no zero-point terms. A learned potential proposed the structures, r²SCAN+rVV10 converged them, and any other method is a single point on those. This sort of step missed our check against measurements. Against a barrier that we estimated from the measured lifetime of SiH₃ on Si(001) and an assumed prefactor, with zero-point terms added and the lowest of our mechanisms, r²SCAN+rVV10 was 0.34 eV too low (36% of its size). On the same structures the error was 0.34 eV (37%) in HSE06-D3(BJ), 0.53 eV (56%) in rev-vdW-DF2, 0.40 eV (43%) in RPBE. RPBE has no dispersion term, so can put a state that dispersion binds, as it does a large adsorbed molecule, far too high. The methods' agreement is therefore also counted without it."], "members": [{"member": "Si", "note": "Its own record lists a doubt. In one of its states a bare dimer is flat, and the methods disagree on what that costs. The program warned of one of its states in rev-vdW-DF2 and RPBE.", "r²SCAN+rVV10": 0.7, "HSE06-D3(BJ)": 0.74, "rev-vdW-DF2": 0.61, "RPBE": 0.69}, {"member": "Si₀.₅Ge₀.₅", "note": "Its own record lists a doubt.", "r²SCAN+rVV10": 0.3, "HSE06-D3(BJ)": 0.45, "rev-vdW-DF2": 0.35, "RPBE": 0.37}], "agreement": {"margin": 0.03, "all methods but RPBE": {"on_each_member's_sign": {"agree": 2, "disagree": 0}, "on_each_pair's_order": {"agree": 1, "disagree": 0}}, "all methods": {"on_each_member's_sign": {"agree": 2, "disagree": 0}, "on_each_pair's_order": {"agree": 1, "disagree": 0}}, "HSE06-D3(BJ) against r²SCAN+rVV10": {"on_each_member's_sign": {"agree": 2, "disagree": 0}, "on_each_pair's_order": {"agree": 1, "disagree": 0}, "mean_difference": 0.095, "mean_absolute_difference_as_percent_of_the_mean_size": 19.0, "mean_absolute_difference_in_changes_between_members_as_percent_of_their_mean_size": 27.5}, "rev-vdW-DF2 against r²SCAN+rVV10": {"on_each_member's_sign": {"agree": 2, "disagree": 0}, "on_each_pair's_order": {"agree": 1, "disagree": 0}, "mean_difference": -0.02, "mean_absolute_difference_as_percent_of_the_mean_size": 14.0, "mean_absolute_difference_in_changes_between_members_as_percent_of_their_mean_size": 35.0}, "RPBE against r²SCAN+rVV10": {"on_each_member's_sign": {"agree": 2, "disagree": 0}, "on_each_pair's_order": {"agree": 1, "disagree": 0}, "mean_difference": 0.03, "mean_absolute_difference_as_percent_of_the_mean_size": 8.0, "mean_absolute_difference_in_changes_between_members_as_percent_of_their_mean_size": 20.0}}}, {"quantity": "the largest rise on the whole way from the reactants to the products, any desorption included, in eV", "methods_and_checks": ["Plane-wave PAW DFT on slabs in the DFT code, with no zero-point terms. A learned potential proposed the structures, r²SCAN+rVV10 converged them, and any other method is a single point on those. This sort of step missed our check against measurements. Against a barrier that we estimated from the measured lifetime of SiH₃ on Si(001) and an assumed prefactor, with zero-point terms added and the lowest of our mechanisms, r²SCAN+rVV10 was 0.34 eV too low (36% of its size). On the same structures the error was 0.34 eV (37%) in HSE06-D3(BJ), 0.53 eV (56%) in rev-vdW-DF2, 0.40 eV (43%) in RPBE. RPBE has no dispersion term, so can put a state that dispersion binds, as it does a large adsorbed molecule, far too high. The methods' agreement is therefore also counted without it."], "members": [{"member": "Si", "note": "Its own record lists a doubt. In one of its states a bare dimer is flat, and the methods disagree on what that costs. The program warned of one of its states in rev-vdW-DF2 and RPBE.", "r²SCAN+rVV10": 0.7, "HSE06-D3(BJ)": 0.74, "rev-vdW-DF2": 0.61, "RPBE": 0.69}, {"member": "Si₀.₅Ge₀.₅", "note": "Its own record lists a doubt.", "r²SCAN+rVV10": 0.3, "HSE06-D3(BJ)": 0.45, "rev-vdW-DF2": 0.35, "RPBE": 0.37}], "agreement": {"margin": 0.03, "all methods but RPBE": {"on_each_member's_sign": {"agree": 2, "disagree": 0}, "on_each_pair's_order": {"agree": 1, "disagree": 0}}, "all methods": {"on_each_member's_sign": {"agree": 2, "disagree": 0}, "on_each_pair's_order": {"agree": 1, "disagree": 0}}, "HSE06-D3(BJ) against r²SCAN+rVV10": {"on_each_member's_sign": {"agree": 2, "disagree": 0}, "on_each_pair's_order": {"agree": 1, "disagree": 0}, "mean_difference": 0.095, "mean_absolute_difference_as_percent_of_the_mean_size": 19.0, "mean_absolute_difference_in_changes_between_members_as_percent_of_their_mean_size": 27.5}, "rev-vdW-DF2 against r²SCAN+rVV10": {"on_each_member's_sign": {"agree": 2, "disagree": 0}, "on_each_pair's_order": {"agree": 1, "disagree": 0}, "mean_difference": -0.02, "mean_absolute_difference_as_percent_of_the_mean_size": 14.0, "mean_absolute_difference_in_changes_between_members_as_percent_of_their_mean_size": 35.0}, "RPBE against r²SCAN+rVV10": {"on_each_member's_sign": {"agree": 2, "disagree": 0}, "on_each_pair's_order": {"agree": 1, "disagree": 0}, "mean_difference": 0.03, "mean_absolute_difference_as_percent_of_the_mean_size": 8.0, "mean_absolute_difference_in_changes_between_members_as_percent_of_their_mean_size": 20.0}}}, {"quantity": "the reaction energy, in eV", "methods_and_checks": ["Plane-wave PAW DFT on slabs in the DFT code, with no zero-point terms. A learned potential proposed the structures, r²SCAN+rVV10 converged them, and any other method is a single point on those. This sort of step missed our check against measurements. Against a barrier that we estimated from the measured lifetime of SiH₃ on Si(001) and an assumed prefactor, with zero-point terms added and the lowest of our mechanisms, r²SCAN+rVV10 was 0.34 eV too low (36% of its size). On the same structures the error was 0.34 eV (37%) in HSE06-D3(BJ), 0.53 eV (56%) in rev-vdW-DF2, 0.40 eV (43%) in RPBE. RPBE has no dispersion term, so can put a state that dispersion binds, as it does a large adsorbed molecule, far too high. The methods' agreement is therefore also counted without it."], "members": [{"member": "Si", "note": "Its own record lists a doubt. In one of its states a bare dimer is flat, and the methods disagree on what that costs.", "r²SCAN+rVV10": -1.37, "HSE06-D3(BJ)": -1.31, "rev-vdW-DF2": -1.23, "RPBE": -1.14}, {"member": "Si₀.₅Ge₀.₅", "note": "Its own record lists a doubt.", "r²SCAN+rVV10": -1.11, "HSE06-D3(BJ)": -1.05, "rev-vdW-DF2": -0.95, "RPBE": -0.9}], "agreement": {"margin": 0.03, "all methods but RPBE": {"on_each_member's_sign": {"agree": 2, "disagree": 0}, "on_each_pair's_order": {"agree": 1, "disagree": 0}}, "all methods": {"on_each_member's_sign": {"agree": 2, "disagree": 0}, "on_each_pair's_order": {"agree": 1, "disagree": 0}}, "HSE06-D3(BJ) against r²SCAN+rVV10": {"on_each_member's_sign": {"agree": 2, "disagree": 0}, "on_each_pair's_order": {"agree": 1, "disagree": 0}, "mean_difference": 0.06, "mean_absolute_difference_as_percent_of_the_mean_size": 4.8, "mean_absolute_difference_in_changes_between_members_as_percent_of_their_mean_size": 0.0}, "rev-vdW-DF2 against r²SCAN+rVV10": {"on_each_member's_sign": {"agree": 2, "disagree": 0}, "on_each_pair's_order": {"agree": 1, "disagree": 0}, "mean_difference": 0.15, "mean_absolute_difference_as_percent_of_the_mean_size": 12.1, "mean_absolute_difference_in_changes_between_members_as_percent_of_their_mean_size": 7.7}, "RPBE against r²SCAN+rVV10": {"on_each_member's_sign": {"agree": 2, "disagree": 0}, "on_each_pair's_order": {"agree": 1, "disagree": 0}, "mean_difference": 0.22, "mean_absolute_difference_as_percent_of_the_mean_size": 17.7, "mean_absolute_difference_in_changes_between_members_as_percent_of_their_mean_size": 7.7}}}]}